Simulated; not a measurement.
{"formula": "SrCa2Bi2", "space_group": "P-3m1", "property": "spin–orbit splittings at the band edges", "method": {"name": "r²SCAN with spin–orbit coupling", "program": "dft", "known_error": "In our tests on 11 semiconductors with no atom heavier than tellurium, r²SCAN's split-off energies were typically 5% under the measured ones (in Carrier and Wei, arXiv:cond-mat/0403409), while its gaps are usually too narrow, and its spin splittings have had only one test against measurement (Sakano et al., arXiv:1205.3005)."}, "notes": ["The bands, and so the gap, were made self-consistent with spin–orbit coupling, with no atom moved.", "The crystal has an inversion, which with time reversal keeps every level twofold, so no band's spins are split.", "The remaining notes are on the crystal's structure and ground state.", "Without spin–orbit coupling, the gap in r²SCAN+rVV10 of a compound of Pb, Bi or Po can be far wider than the real one, as it is in PbTe and Bi₂Te₃.", "With spin–orbit coupling a gap in r²SCAN+rVV10 is usually too narrow, so it needn't be nearer the real one than the gap without."], "caution": "Some of these results are doubtful; see the notes after them.", "structure": {"cell": {"a": 5.196, "c": 8.036}, "sites": [["Sr", "1a", 0, 0, 0], ["Ca", "2d", "1/3", "2/3", 0.3542], ["Bi", "2d", "1/3", "2/3", 0.765]], "relaxed_in": "r²SCAN+rVV10", "starting_structure": "a calculated one from the Alexandria database"}, "values": {"r²SCAN_gap_without_the_coupling_eV": 1.45, "r²SCAN_gap_with_the_coupling_eV": 1.13, "valence_top_at": "Γ", "conduction_bottom_at": "M", "valence_spin_splitting_meV": 0, "valence_spin_splitting_coefficient_α_eV_Å": 0, "conduction_spin_splitting_meV": 0, "conduction_spin_splitting_coefficient_α_eV_Å": 0}, "ground_state": {"method": "r²SCAN+rVV10", "program": "dft", "energy_above_hull_meV_per_atom": 0, "magnetic_order": "none"}, "notes_on_the_results": {"notes": ["Without the coupling, the valence edge at Γ has three levels within 463 meV. With it, the second pair of levels there lies 352 meV lower than the first, and the third 835 meV lower. The closest fit to one threefold level has a split-off energy of 569 meV. That doesn't count as a value, since levels so far apart may be unrelated, and fit by chance.", "Without the coupling, the conduction edge isn't a threefold level that lies clear of the other bands, so it gets no split-off energy."]}, "run_times": {"this_property": ["r²SCAN single point, 2 runs (5 atoms): 4 s (75 k-points) and 9 s (243 k-points) on 4 vCPUs (AMD EPYC).", "r²SCAN single point with band energies, 2 runs (5 atoms, 75 k-points): 6 s (bands at 22 k-points) and 7 s (bands at 63 k-points) on 4 vCPUs (AMD EPYC).", "r²SCAN+SOC single point with band energies (5 atoms, 75 k-points, with a search for the band edges over many further k-points): 6 s on 16 vCPUs (AMD EPYC).", "Together these used 3.3 vCPU-minutes."]}}